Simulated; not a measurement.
{"formula": "BaAg2MgV2O8", "space_group": "P-3", "property": "point defect", "of": {"defect": "Li on Mg's site"}, "method": {"name": "r²SCAN supercell at one k-point, searched from several starting structures in PBEsol, corrected for its size, and set against HSE06's band edges", "program": "VASP 6.6.1, with our DFT code for the band edges and the permittivity, and pydefect 0.10.1 for the correction", "known_error": "Twenty-four acceptors' levels were 0.26 eV from measured ones on average, and mostly too deep; formation energies were 0.5 eV off for Schottky and Frenkel pairs, nearly all in halides, and a like calculation of neutral oxygen vacancies was 0.8 eV off."}, "notes": ["Charges from +1 to −1 were calculated, in a supercell of 84 atoms whose images lie 9.5 Å apart. There, at one mean-value k-point, away from Γ, VASP relaxed nine defect structures with PBEsol, and then, with r²SCAN, the best at each charge that the defect held. A relaxation stops, often at its first step in the second functional, once it is predicted to gain under 4 meV more in the first or 8 meV in the second, and that gain is counted. One that runs out of steps may have up to 50 meV left. The size correction (after Kumagai and Oba) uses a static permittivity of 10.4 to 16.7 by axis.", "The remaining notes are on the crystal's structure and ground state.", "r²SCAN puts Cu's and Ag's filled d levels too high, so such a compound's gap is typically 0.8 to 1.5 eV too narrow, and can close."], "caution": "Some of these results are doubtful; see the notes after them.", "structure": {"cell": {"a": 5.509, "c": 7.215}, "sites": [["Ag", "2d", "1/3", "2/3", 0.3175], ["Ba", "1a", 0, 0, 0], ["Mg", "1b", 0, 0, 0.5], ["V", "2d", "1/3", "2/3", 0.7489], ["O", "2d", "1/3", "2/3", 0.9815], ["O", "6g", 0.0897, 0.3331, 0.6757]], "relaxed_in": "r²SCAN", "starting_structure": "a calculated one from the Materials Cloud three-dimensional crystals database, as copied in the data set Massive Atomic Diversity"}, "values": {"host_band_gap_eV": 4.42, "stable_charges": [0, -1], "further_charges_may_be_stable": true, "transition_levels": [{"charges": "0/-1", "above_valence_band_eV": 0.94, "below_conduction_band_eV": 3.48}], "formation_energy_with_fermi_level_at_valence_band_top_eV": {"0": 1.45, "-1": 2.39}, "formation_energy_with_fermi_level_in_mid_gap_eV": 0.18, "growth_for_these_energies": {"chemical_potentials_from_elements_at_0_K_eV": {"Li": -3.43, "Mg": -5.6}, "in_equilibrium_with": ["elemental Ag", "solid AgVO₃ from the Materials Project", "solid Ba₂V₂O₇ from the Materials Project", "solid Li₃VO₄ from the Materials Project", "solid Mg₂V₂O₇ from the Materials Project"]}, "unpaired_electrons": {"0": 1, "-1": 0}}, "ground_state": {"method": "r²SCAN", "program": "our DFT code", "energy_above_hull_meV_per_atom": 0, "magnetic_order": "none"}, "notes_on_the_results": {"notes": ["Aligned by the mean electrostatic potential, HSE06's valence-band top lies 0.80 eV below r²SCAN's, and its conduction-band bottom 0.43 eV above r²SCAN's, whose gap is 3.20 eV with the supercell's settings. Unless it is said below, a deep level stays put while those edges move, so its depth changes by that edge's shift.", "At a charge of −1, it has 6 O at 2.09 to 2.14 Å, where Mg had 6 O at 2.08 Å. At a charge of 0, with one unpaired electron, it has 6 O at 2.13 to 2.16 Å, where Mg had 6 O at 2.08 Å. At a charge of +1, it has 6 O at 2.13 to 2.18 Å, where Mg had 6 O at 2.08 Å.", "By these energies the crystal can't form from O₂ at 1000 K and 1 bar (−1.10 eV for O), so the growth that needs the least of that gas is taken, whether or not it is the best.", "The following capture's numbers are only for information, and aren't settled, since its level may in truth be shallow. At a charge of 0 the defect can capture an electron from the conduction-band bottom, which frees 3.48 eV. The atoms then move, by 3.3 amu^½ Å in mass-weighted distance, and give 0.39 eV to phonons, so the emission peaks at 3.10 eV. Of that relaxation, 0.25 eV is the correction for the cell's size, mostly for the ions' polarisation beyond it. The motion and its forces are only those within the cell. By the forces that set off that motion, the phonons' mean energy is 55 meV, and so the Huang–Rhys factor is 7.1. That makes the band 0.34 eV wide at half its height in the cold, and 0.39 eV at 300 K. The two states' parabolas cross 6.2 eV up, which is the classical barrier to capture without light. Any error in HSE06's gap passes into these energies.", "At a charge of +1, but for the move of the valence-band top to HSE06's, holes are bound hardly more deeply than in the perfect crystal, if at all, and may lie on the host. So that charge isn't counted. Whether a charge more positive than 0 is stable isn't known, since that turns on an energy that this method can't give.", "These numbers aren't settled, and are only for information. With the Fermi level at the valence-band top, the formation energy came out at 0.80 eV at a charge of +1. Counted from the valence-band top, the runs put the level (+1/0) at 0.66 eV.", "With the Fermi level less than 2.03 eV below the conduction-band bottom its energy is below zero, so it would form until it had pushed the Fermi level back.", "The depth of the level (0/−1) is nearly all the valence-band top's move to HSE06's and the size correction, so it may in truth be shallow. This Li has no valence electron left to give once the defect's charge is −1, so at +1 the further holes are on the host's atoms. Only the nearest neighbours are listed, so longer bonds may be left out. In such a compound of V, HSE06's gap may be too wide as well as too narrow, and the levels' depths err with it. The edges' error also passes into the formation energies of charged states, and of those with a shallow or localised carrier."]}, "run_times": {"this_property": ["Our DFT code, r²SCAN single point (14 atoms, 4×4×4 k-mesh): 8 s on 4 vCPUs (AMD EPYC).", "Our DFT code, HSE06 single point with band energies (14 atoms, 24 k-points, bands at 2 k-points): 29 s on 16 vCPUs (AMD EPYC).", "Our DFT code, r²SCAN single point with band energies (14 atoms, 108 k-points, bands at 4 k-points): 10 s on 4 vCPUs (AMD EPYC).", "Our DFT code, r²SCAN DFPT Γ-point phonons, permittivity and Born charges with their ground state (14 atoms, 4×4×4 k-mesh, further k-points of its own for the field's response): 22 s on 16 vCPUs (AMD EPYC).", "Our DFT code, r²SCAN DFPT Γ-point phonons with their ground state (14 atoms, 192 k-points): 46 s on 16 vCPUs (AMD EPYC).", "pydefect, finite-size charge corrections, 17 runs: 2 to 6 s each on 4 vCPUs (AMD EPYC), summing to 42 s.", "Its runs, timed or not, include those on the perfect crystal, and any on an element, but not those behind its hull of competing phases."]}}